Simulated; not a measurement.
{"formula": "SrCaCoN2", "space_group": "C2/m", "property": "altermagnetism and spin splitting", "method": {"name": "r²SCAN", "program": "dft", "known_error": "Its classing of a given order agreed with a second analysis for all 137 antiferromagnets in our tests, so it is as sure as the calculated order and structure."}, "notes": ["These values belong to the calculated collinear order, which may well not be the real one, and another order would have others.", "The remaining notes are on the crystal's structure and ground state.", "r²SCAN can choose the wrong magnetic order, or give one to a crystal that really has none."], "caution": "The crystal's structure or ground state is in some doubt; see the notes after the results.", "values": {"is_altermagnet": false, "largest_spin_moment_within_a_sphere_μB": 1.63}, "structure": {"cell": {"a": 11.539, "b": 4.99, "c": 7.439, "beta": 127}, "sites": [["Sr", "4i", 0.0669, 0, 0.2934], ["Ca", "4i", 0.3186, 0, 0.9399], ["Co", "4i", 0.3713, 0, 0.3739], ["N", "4i", 0.1915, 0, 0.1033], ["N", "4i", 0.4777, 0, 0.6769]], "relaxed_in": "r²SCAN", "starting_structure": "a calculated one, made by putting other elements into a structure from the Materials Project or the Crystallography Open Database and relaxing it with the learned potential PET-OMat"}, "ground_state": {"method": "r²SCAN", "program": "dft", "energy_above_hull_meV_per_atom": 42, "magnetic_order": "antiferromagnetic"}, "notes_on_the_results": {"notes": ["In the calculated order, spins are opposed in all of the Co–Co pairs at 2.37 Å. The real crystal's pattern can be another.", "It isn't an altermagnet, since a translation takes one spin's atoms to the other's, which makes the two spins' bands the same at every k-point. None of the orders that were searched is one.", "The remaining notes are on the crystal's structure and ground state.", "Without a U, the gap in r²SCAN of a compound with moments on an open d shell can be several times too narrow."]}}